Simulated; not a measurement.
{"formula": "Sc3Ru2RhSn3", "space_group": "P-62m", "property": "band gap", "method": {"name": "HSE06, without phonons or spin–orbit coupling", "program": "dft", "known_error": "In our tests HSE06 closed several narrow gaps, of up to 0.3 eV, and an optical one of 0.75 eV. A zero can also be false where the real crystal has a lower symmetry."}, "values": {"band_gap_eV": 0.0, "band_gap_with_spin_orbit_eV": null}, "structure": {"cell": {"a": 7.547, "c": 3.397}, "sites": [["Sc", "3f", 0.3918, 0, 0], ["Ru", "2d", "1/3", "2/3", 0.5], ["Rh", "1a", 0, 0, 0], ["Sn", "3g", 0.7219, 0, 0.5]], "relaxed_in": "r²SCAN", "starting_structure": "a calculated one from the Alexandria database"}, "ground_state": {"method": "r²SCAN", "program": "dft", "energy_above_hull_meV_per_atom": 74, "band_gap_eV": 0.0, "band_gap_with_spin_orbit_eV": 0.0, "magnetic_order": "none"}, "notes_on_the_results": {"notes": ["HSE06 with spin–orbit coupling wasn't run, since so plain a metal would have no gap with it either."]}, "run_times": {"this_property": ["HSE06 single point with band energies (9 atoms, 128 k-points, bands at 9 k-points): 52 s on 16 vCPUs (AMD EPYC)."]}}